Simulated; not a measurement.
{"formula": "LiP5", "space_group": "Pna2_1", "property": "second-order optical susceptibility", "method": {"name": "r²SCAN perturbation theory to third order, for the electrons at low frequency with the ions held", "program": "The DFT code, with our own scripts for the figures over directions", "known_error": "In our tests on 17 crystals with gaps over 1.5 eV in r²SCAN, a main entry was typically 15% from the one measured with infrared light and at worst 3 times it, in NaNO₂, and small entries were far rougher."}, "notes": ["The response has local fields but no excitons, and keeps r²SCAN's own gap, which is about 1.6 eV on its k-mesh, though a mesh can miss the band edges.", "d is half of χ⁽²⁾, in Voigt's notation with x, y and z along a, b and c. Symmetry, and Kleinman's at low frequency, gives the entries that aren't listed, and all change sign in the inverted crystal.", "A powder's d is Kurtz and Perry's root mean square over orientations, which ignores phase matching. The largest d is a size, without its sign.", "The remaining notes are on the crystal's structure and ground state.", "The gap in r²SCAN is typically 20 to 30% too narrow, by our tests."], "structure": {"cell": {"a": 10.52, "b": 6.689, "c": 6.588}, "sites": [["Li", "4a", 0.0781, 0.0373, 0], ["P", "4a", 0.0854, 0.5836, 0.3738], ["P", "4a", 0.0927, 0.5953, 0.858], ["P", "4a", 0.1304, 0.1105, 0.6306], ["P", "4a", 0.1915, 0.4459, 0.1154], ["P", "4a", 0.1919, 0.4214, 0.6154]], "relaxed_in": "r²SCAN", "starting_structure": "a measured one from the Crystallography Open Database"}, "values": {"powder_d_pm_per_V": 5.24, "largest_d_with_pump_and_harmonic_polarised_alike_pm_per_V": 11.8, "light_polarised_for_that_d": "along c", "d_pm_per_V": {"d33": 11.8, "d31": 0.73, "d32": 0.51}, "refractive_indices_for_light_polarised": {"along a": 3.115, "along b": 2.949, "along c": 3.155}, "miller_ratio_pm_per_V": 0.009}, "ground_state": {"method": "r²SCAN", "program": "dft", "energy_above_hull_meV_per_atom": 13, "magnetic_order": "none"}, "notes_on_the_results": {"notes": ["Miller's ratio is the powder's d over the cube of the mean linear susceptibility. The run bounds its own numerical error at 0.09 pm/V in an entry of d."]}, "run_times": {"this_property": ["r²SCAN DFPT Raman tensors and χ⁽²⁾ with their ground state (24 atoms, 48 k-points, 144-point k-mesh for the density and further k-points of its own for the field's response): 7.0 min on 16 vCPUs (Intel Xeon)."]}}